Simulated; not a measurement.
{"formula": "ScZrAl", "space_group": "P4/nmm", "property": "magnetic ground state among collinear orders", "method": {"name": "r²SCAN", "program": "dft", "known_error": "On metals with no moment on V to Ni or in an f shell in our tests, it told rightly whether a magnet has a net moment or is an antiferromagnet in 4 of 7, gave moments to 7 of 18 that have no magnetic order, and made weak magnets' moments several times too large. Its competing phases and elements may have used any of our builds. Put on one zero, their energies agreed within 0.13 meV per atom in nine of ten, but about one magnetic run in fifty ended in another state."}, "notes": ["The moments are spins alone, and a site's is that within a sphere whose radius is about 0.4 of its atom's shortest bond.", "The polarisation is averaged over about 0.1 eV."], "caution": "Some of these results are doubtful; see the notes after them.", "structure": {"origin_choice": 2, "cell": {"a": 3.119, "c": 12.948}, "sites": [["Sc", "2c", 0.25, 0.25, 0.0977], ["Zr", "2c", 0.25, 0.25, 0.4087], ["Al", "2c", 0.25, 0.25, 0.748]], "relaxed_in": "r²SCAN", "starting_structure": "a calculated one from the Alexandria database"}, "values": {"magnetic_order": "ferromagnetic", "kind_of_order_is_decided_in_this_method": false, "net_moment_μB_per_formula_unit": 0.13, "magnetisation_T": 0.024, "site_moments_μB": {"Sc": 0.09}, "spin_polarisation_at_fermi_level_percent": 2, "list_of_orders": [{"order": "parallel spins", "energy_meV_per_magnetic_atom": 0}, {"order": "no moments", "energy_meV_per_magnetic_atom": 1.2}]}, "ground_state": {"method": "r²SCAN", "program": "dft", "energy_above_hull_meV_per_atom": 82}, "notes_on_the_results": {"notes": ["By their coarse meshes of k-points, the list's energies can be several meV off.", "The magnetic order is undecided, since the lowest states are too close to rank with confidence. The values are for one of them. DFT often gives a metal weak moments that the real one lacks, so this one's may not be real.", "No state is clearly lower than this one, of those found from six collinear starts. The list's distances and energies, per Sc, are from rougher runs with fewer k-points, on the structure relaxed from parallel spins. With the full k-points, and relaxed only where that promised a gain, the best other state lies 0.8 meV per Sc higher. One rougher run, whose opposed spins are slight within the atomic spheres, ended 0.1 meV per Sc above parallel spins, and isn't counted among the other states."]}}